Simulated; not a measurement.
{"material": "ZrO2 with Pr on 12.5% of the cation sites and compensating vacancies on 3.12% of the O sites, stress-free", "wanted": "its permittivity, stiffness and piezoelectric constants", "series": ["ZrO2 with 4 X on cation sites and 2 anion vacancies, in a cell of 32 formula units, stress-free: the element X changes", "Fluorite oxides with 4 Pr on cation sites and 2 anion vacancies, in a cell of 32 formula units, stress-free: the host changes", "ZrO2 with 2n Pr on cation sites and n anion vacancies, in a cell of 32 formula units, stress-free: the number n changes"], "method": "Plane-wave PAW DFT in our DFT code, at 0 K, in a neutral periodic cell of 32 formula units, Zr28Pr4O62, with a smooth cutoff centred at 570 eV (510 in HSE06). Structures were searched with the learned potential PET-MAD, and relaxed on the forces of r²SCAN+rVV10. The cations are in one fixed quasi-random arrangement. Vacancies and guest anions are on the lowest sites that a search of each stress-free phase found. The search for the tetragonal phase leans against forms in which Hf and Zr lose their eighth bond, so such a form can lie lower. The cell's edges are relaxed and its angles held, but for the monoclinic one. The 4f shell of Pr is held in the core. Values in r²SCAN, PBEsol, LDA and HSE06 are each relaxed again in that functional, on its own lattice. Gaps are between the last filled and the first empty level on four k-points that include Γ, after a search for lower electronic states. Optical permittivities and Born charges are by perturbation theory, on k-points that our DFT code refines. The ions' harmonic response, the stiffness and the Berry phases are by finite differences on the k-point (¼, ¼, ¼), and in HSE06 on those four points.", "definitions": "Permittivities are relative and at fixed strain, stiffnesses are at fixed field, and piezoelectric constants are the proper ones. All are those of one domain, with no part from moving walls, hopping defects or a change of phase. Axes 1, 2 and 3 are x, y and z, which lie along or near each cell's a, b and c. In the polar phase a is the long axis, and c points along the polarisation as counted from the fluorite structure. The tetragonal phase has a cell like the fluorite's, and its fourfold axis is that of its largest shift, which is usually a. d33f is along c, with the plane across it clamped. A mean is a third of the trace. The effective polar frequency is that at which one vibration with all the Born charges' strength would give the ions' part of the permittivity. The shifts are means along axis 3, for a field or a strain along it, and linearity is tested only there. Coordinations are Hoppe's effective ones.", "known_errors": ["Mean errors of r²SCAN+rVV10 against measurements at room temperature, with marks that were set beforehand: monoclinic and polar fluorites' static permittivity, 17% on 4 values (mark 25%); bulk yttria-stabilised zirconia's static permittivity, 21% on 4 values (mark 20%) and 44% on 1 change with doping, which misses; doped tetragonal and cubic films' static permittivity, 41% on 6 values (mark 25%), which misses; yttria-stabilised zirconia's optical permittivity, 9% on 1 value (mark 10%).", "For HfO2 and its alloys alone, the sizes were off by these amounts: static permittivity −31 to +145% (8 values).", "For ZrO2 and its alloys alone, the sizes were off by these amounts: static permittivity −11 to +27% (6 values); optical permittivity +9% (1 value).", "Laboratories differ by up to about half on these permittivities. Stiffnesses, piezoelectric constants, strained films and uncompensated vacancies weren't checked against measurements.", "Against denser k-meshes, in one or two doped cells, the semilocal permittivities, stiffnesses and e33 moved by 0.2% at most, and the shears' e by under 2%, but the one k-point splits tetragonal HfO2's two equal principal values by up to 6%.", "In 16 polar cells VASP, along our DFT code's patterns of shifts, differed on average by 2.9% in the ions' part of ε33, 3.7% in e33 and 0.6% in C33.", "In 3 doped hafnias, the standard deviation between two or three quasi-random arrangements was 0 to 2% in the monoclinic phase's mean static permittivity, 1 to 5% in the polar one's, 18 to 39% in the tetragonal one's and 7 to 43% in e33.", "In 5 doped zirconias, the standard deviation between two or three quasi-random arrangements was 0 to 1% in the monoclinic phase's mean static permittivity, 1 to 10% in the polar one's, 2 to 7% in the tetragonal one's and 3 to 32% in e33."], "doubts": ["Some of these results are doubtful; see the notes after them."], "phases": {"polar orthorhombic (Pca2₁)": {"mean_static_permittivity": {"r²SCAN+rVV10": 29.9, "r²SCAN": 30.7, "PBEsol": 31.9, "HSE06": 29.5}, "static_permittivity_11_22_33": {"r²SCAN+rVV10": [23.3, 30.5, 35.9], "r²SCAN": [23.6, 31.9, 36.5], "PBEsol": [24.5, 32.8, 38.4], "HSE06": [22.8, 30.4, 35.2]}, "mean_optical_permittivity": {"r²SCAN+rVV10": 4.93, "r²SCAN": 4.91, "PBEsol": 5.37, "HSE06": 4.57}, "e33_C_per_m2": {"r²SCAN+rVV10": -0.18, "r²SCAN": -0.18, "PBEsol": -0.01, "HSE06": -0.21}, "e31_C_per_m2": {"r²SCAN+rVV10": 0.0, "r²SCAN": -0.35, "PBEsol": 0.19, "HSE06": -0.5}, "e32_C_per_m2": {"r²SCAN+rVV10": -0.6, "r²SCAN": -0.67, "PBEsol": -0.51, "HSE06": -0.66}, "e15_C_per_m2": {"r²SCAN+rVV10": 0.21, "r²SCAN": 0.13, "PBEsol": 0.23, "HSE06": 0.1}, "e24_C_per_m2": {"r²SCAN+rVV10": 0.82, "r²SCAN": 0.8, "PBEsol": 0.91, "HSE06": 0.72}, "d33_pm_per_V": {"r²SCAN+rVV10": 0.0, "r²SCAN": 0.2, "PBEsol": 0.3, "HSE06": 0.2}, "d31_pm_per_V": {"r²SCAN+rVV10": 0.8, "r²SCAN": -0.6, "PBEsol": 1.5, "HSE06": -1.2}, "d32_pm_per_V": {"r²SCAN+rVV10": -1.8, "r²SCAN": -1.7, "PBEsol": -1.9, "HSE06": -1.4}, "d15_pm_per_V": {"r²SCAN+rVV10": 3.8, "r²SCAN": 2.6, "PBEsol": 4.5, "HSE06": 2.1}, "d24_pm_per_V": {"r²SCAN+rVV10": 12.1, "r²SCAN": 12.2, "PBEsol": 14.3, "HSE06": 10.6}, "d33f_pm_per_V": {"r²SCAN+rVV10": -0.49, "r²SCAN": -0.51, "PBEsol": -0.03, "HSE06": -0.56}, "C11_C22_C33_GPa": {"r²SCAN+rVV10": [310, 387, 372], "r²SCAN": [287, 378, 364], "PBEsol": [297, 374, 359], "HSE06": [279, 386, 370]}, "C23_C13_C12_GPa": {"r²SCAN+rVV10": [137, 100, 124], "r²SCAN": [130, 88, 113], "PBEsol": [133, 95, 120], "HSE06": [128, 80, 108]}, "C44_C55_C66_GPa": {"r²SCAN+rVV10": [68, 60, 77], "r²SCAN": [66, 55, 74], "PBEsol": [63, 56, 73], "HSE06": [68, 53, 74]}, "Hill_bulk_and_shear_moduli_GPa": {"r²SCAN+rVV10": [197, 85], "r²SCAN": [186, 81], "PBEsol": [190, 80], "HSE06": [182, 82]}, "gap_eV": {"r²SCAN+rVV10": 4.08, "r²SCAN": 4.13, "PBEsol": 3.6, "HSE06": 5.29}, "lattice_constants_A": {"r²SCAN+rVV10": [5.262, 5.135, 5.181], "r²SCAN": [5.283, 5.145, 5.194], "PBEsol": [5.245, 5.122, 5.167], "HSE06": [5.269, 5.129, 5.179]}, "no_value": {"LDA": "It relaxed to a structure nearer to the cubic phase. It ended 0.23 Å rms from the pure cubic phase, with 0 atoms over 0.7 Å from its sites, and 14% of the way to the polar phase."}, "what_explains_them_in_r²SCAN+rVV10": {"volume_per_cation_site_A3": 35.0, "density_g_per_cm3": 6.093, "by_element": {"Pr": {"coordination": 7.3, "bond_A": 2.401, "bader_charge_e": 2.22, "mean_born_charge_e": 4.16, "shift_against_O_pm_per_MV_per_cm": 1.3, "shift_against_O_pm_per_percent_of_strain": -0.82}, "Zr": {"coordination": 6.5, "bond_A": 2.145, "bader_charge_e": 2.68, "mean_born_charge_e": 5.34, "shift_against_O_pm_per_MV_per_cm": 1.47, "shift_against_O_pm_per_percent_of_strain": -0.25}, "O": {"coordination": 3.3, "bond_A": 2.161, "bader_charge_e": -1.35, "mean_born_charge_e": -2.68}}, "largest_shear_stress_that_the_held_shape_leaves_GPa": 0.5, "anions'_mean_polar_shift_A": 0.175, "vacancies'_and_guest_anions'_sites": [{"what": "anion vacancy", "bonded_sites": ["Zr", "Zr", "Zr"], "nearest_dopant_A": 3.5, "nearest_vacancy_A": 4.8}, {"what": "anion vacancy", "bonded_sites": ["Zr", "Zr", "Zr"], "nearest_dopant_A": 3.7, "nearest_vacancy_A": 4.8}], "effective_polar_frequency_per_cm": 263, "ions'_part_of_the_permittivity_33": {"linear": 31.0, "between fields of ±1 MV/cm": 32.0}, "with_the_ions_clamped": {"e33_C_per_m2": 0.41, "C33_GPa": 424}, "ions'_part_of_e33_C_per_m2": {"linear": -0.59, "between strains of ±0.5%": -0.6}}}, "tetragonal (P4₂/nmc)": {"mean_static_permittivity": {"r²SCAN+rVV10": 35.7, "r²SCAN": 41.2, "PBEsol": 37.6, "LDA": 32.2, "HSE06": 44.8}, "static_permittivity's_principal_values": {"r²SCAN+rVV10": [25.2, 35.7, 46.4], "r²SCAN": [25.4, 41.3, 57.0], "PBEsol": [27.3, 36.8, 48.7], "LDA": [26.1, 31.5, 38.8], "HSE06": [25.6, 38.6, 70.2]}, "mean_optical_permittivity": {"r²SCAN+rVV10": 5.0, "r²SCAN": 4.97, "PBEsol": 5.45, "LDA": 5.45, "HSE06": 4.63}, "Hill_bulk_and_shear_moduli_GPa": {"r²SCAN+rVV10": [196, 68]}, "gap_eV": {"r²SCAN+rVV10": 4.34, "r²SCAN": 4.36, "PBEsol": 3.84, "LDA": 3.86, "HSE06": 5.5}, "lattice_constants_A": {"r²SCAN+rVV10": [5.195, 5.154, 5.151], "r²SCAN": [5.217, 5.165, 5.162], "PBEsol": [5.173, 5.14, 5.137], "LDA": [5.122, 5.1, 5.096], "HSE06": [5.196, 5.149, 5.146]}, "share_of_Hf_and_Zr_with_eight_bonds_of_those_that_vacancies_allow": {"r²SCAN+rVV10": 0.81, "r²SCAN": 0.81, "PBEsol": 0.81, "LDA": 0.81, "HSE06": 0.81}, "what_explains_them_in_r²SCAN+rVV10": {"volume_per_cation_site_A3": 34.48, "density_g_per_cm3": 6.186, "by_element": {"Pr": {"coordination": 7.7, "bond_A": 2.412, "bader_charge_e": 2.23, "mean_born_charge_e": 4.19, "shift_against_O_pm_per_MV_per_cm": 0.85}, "Zr": {"coordination": 6.8, "bond_A": 2.16, "bader_charge_e": 2.69, "mean_born_charge_e": 5.4, "shift_against_O_pm_per_MV_per_cm": 1.25}, "O": {"coordination": 3.4, "bond_A": 2.178, "bader_charge_e": -1.36, "mean_born_charge_e": -2.71}}, "largest_shear_stress_that_the_held_shape_leaves_GPa": 0.3, "anions'_mean_tetragonal_shift_along_a_b_c_A": [0.14, 0.05, 0.07], "vacancies'_and_guest_anions'_sites": [{"what": "anion vacancy", "bonded_sites": ["Zr", "Zr", "Zr", "Zr"], "nearest_dopant_A": 4.1, "nearest_vacancy_A": 6.1}, {"what": "anion vacancy", "bonded_sites": ["Zr", "Zr", "Zr", "Zr"], "nearest_dopant_A": 4.1, "nearest_vacancy_A": 6.1}], "effective_polar_frequency_per_cm": 239, "ions'_part_of_the_permittivity_33": {"linear": 30.8, "between fields of ±1 MV/cm": 31.0}}}, "monoclinic (P2₁/c)": {"mean_static_permittivity": {"r²SCAN+rVV10": 20.3, "r²SCAN": 20.9, "PBEsol": 21.2, "LDA": 19.8, "HSE06": 20.1}, "static_permittivity's_principal_values": {"r²SCAN+rVV10": [17.3, 21.0, 22.6], "r²SCAN": [17.8, 21.5, 23.2], "PBEsol": [18.1, 21.8, 23.6], "LDA": [16.9, 20.4, 22.1], "HSE06": [17.4, 20.6, 22.3]}, "mean_optical_permittivity": {"r²SCAN+rVV10": 4.77, "r²SCAN": 4.74, "PBEsol": 5.17, "LDA": 5.17, "HSE06": 4.41}, "Hill_bulk_and_shear_moduli_GPa": {"r²SCAN+rVV10": [170, 80]}, "gap_eV": {"r²SCAN+rVV10": 4.03, "r²SCAN": 4.06, "PBEsol": 3.56, "LDA": 3.54, "HSE06": 5.17}, "lattice_constants_A": {"r²SCAN+rVV10": [5.345, 5.2, 5.269], "r²SCAN": [5.375, 5.22, 5.272], "PBEsol": [5.34, 5.196, 5.253], "LDA": [5.286, 5.154, 5.219], "HSE06": [5.368, 5.215, 5.25]}, "what_explains_them_in_r²SCAN+rVV10": {"angles_deg": [90.0, 90.0, 98.4], "volume_per_cation_site_A3": 36.21, "density_g_per_cm3": 5.889, "by_element": {"Pr": {"coordination": 6.7, "bond_A": 2.372, "bader_charge_e": 2.22, "mean_born_charge_e": 4.16, "shift_against_O_pm_per_MV_per_cm": 0.65}, "Zr": {"coordination": 6.5, "bond_A": 2.138, "bader_charge_e": 2.67, "mean_born_charge_e": 5.25, "shift_against_O_pm_per_MV_per_cm": 0.63}, "O": {"coordination": 3.3, "bond_A": 2.153, "bader_charge_e": -1.35, "mean_born_charge_e": -2.64}}, "largest_shear_stress_that_the_held_shape_leaves_GPa": 0.3, "vacancies'_and_guest_anions'_sites": [{"what": "anion vacancy", "bonded_sites": ["Pr", "Zr", "Zr"], "nearest_dopant_A": 2.1, "nearest_vacancy_A": 5.6}, {"what": "anion vacancy", "bonded_sites": ["Zr", "Zr", "Zr"], "nearest_dopant_A": 3.6, "nearest_vacancy_A": 5.6}], "effective_polar_frequency_per_cm": 327, "ions'_part_of_the_permittivity_33": {"linear": 16.2, "between fields of ±1 MV/cm": 16.2}}}}, "changes": {"from": "ZrO2, stress-free", "the polar phase's mean static permittivity": {"r²SCAN+rVV10": 4.9, "r²SCAN": 4.9, "PBEsol": 5.5, "HSE06": 4.7, "methods_agree_on_the_sign": "yes"}, "the polar phase's e33, in C/m²": {"r²SCAN+rVV10": 1.48, "r²SCAN": 1.3, "PBEsol": 1.55, "HSE06": 1.2, "methods_agree_on_the_sign": "yes"}, "the polar phase's d33 with its plane clamped, in pm/V": {"r²SCAN+rVV10": 3.94, "r²SCAN": 3.39, "PBEsol": 4.26, "HSE06": 3.0, "methods_agree_on_the_sign": "yes"}, "the tetragonal phase's mean static permittivity": {"r²SCAN+rVV10": -13.0, "r²SCAN": -15.6, "PBEsol": -13.9, "LDA": -8.0, "HSE06": -7.5, "methods_agree_on_the_sign": "yes"}, "the monoclinic phase's mean static permittivity": {"r²SCAN+rVV10": 0.5, "r²SCAN": 0.8, "PBEsol": 0.6, "LDA": 0.3, "HSE06": 0.9, "methods_agree_on_the_sign": "yes"}}, "r²SCAN+rVV10_structure_of_the_polar_phase": {"cell_A": [[10.525, 0.0, 0.0], [0.0, 10.27, 0.0], [0.0, 0.0, 10.362]], "fractional_positions": {"Pr": "0.0004 0.0067 0.0007; 0.7523 0.4921 0.7353; 0.5024 0.4983 0.4911; 0.5005 0.2422 0.2497", "Zr": "0.9829 0.9917 0.5111; 0.0129 0.7576 0.7532; 0.0127 0.7583 0.2469; 0.9843 0.4964 0.9920; 0.9937 0.4946 0.4878; 0.0156 0.2624 0.7459; 0.9941 0.2621 0.2401; 0.7645 0.9941 0.7553; 0.7657 0.9940 0.2559; 0.7378 0.7621 0.0054; 0.7343 0.7614 0.5032; 0.7614 0.4962 0.2466; 0.7327 0.2645 0.9969; 0.7588 0.2489 0.4813; 0.4915 0.9910 0.0083; 0.4724 0.9762 0.4955; 0.5196 0.7620 0.7626; 0.5118 0.7529 0.2495; 0.4857 0.4979 0.0014; 0.4996 0.2506 0.7608; 0.2671 0.9907 0.7606; 0.2579 0.9850 0.2399; 0.2369 0.7484 0.9938; 0.2288 0.7551 0.5066; 0.2644 0.4945 0.7500; 0.2557 0.4915 0.2481; 0.2438 0.2608 0.0079; 0.2579 0.2594 0.5150", "O": "0.8644 0.8588 0.8766; 0.8799 0.8524 0.6278; 0.8618 0.8673 0.3805; 0.8817 0.8624 0.1368; 0.9305 0.5981 0.8273; 0.8251 0.5902 0.5440; 0.9312 0.5944 0.3130; 0.8187 0.5992 0.0734; 0.8703 0.3476 0.8726; 0.9016 0.3523 0.6077; 0.8690 0.3680 0.3647; 0.8832 0.3705 0.1175; 0.9250 0.1006 0.8110; 0.8217 0.0908 0.5853; 0.9160 0.1171 0.3597; 0.8413 0.1284 0.1185; 0.6159 0.8989 0.8816; 0.6244 0.9139 0.6271; 0.6046 0.8737 0.3824; 0.6389 0.8922 0.1354; 0.6698 0.6655 0.8471; 0.5935 0.6631 0.6075; 0.6689 0.6463 0.3380; 0.5677 0.6600 0.0813; 0.6002 0.3836 0.8748; 0.6311 0.3173 0.6142; 0.6384 0.3776 0.3629; 0.6354 0.3978 0.1129; 0.6702 0.1517 0.8270; 0.6469 0.1137 0.3769; 0.5984 0.1391 0.0772; 0.3681 0.8601 0.8787; 0.3781 0.8622 0.6272; 0.3619 0.8540 0.3766; 0.3863 0.8646 0.1301; 0.4264 0.5983 0.8323; 0.3182 0.6075 0.5874; 0.4175 0.5953 0.3068; 0.3154 0.5941 0.0749; 0.3591 0.3580 0.8759; 0.3839 0.3625 0.6337; 0.3503 0.3668 0.3772; 0.3768 0.3698 0.1185; 0.4161 0.1006 0.8599; 0.3781 0.1178 0.6214; 0.3493 0.1058 0.3785; 0.3483 0.1085 0.1061; 0.1258 0.8819 0.8661; 0.1343 0.8944 0.6246; 0.1087 0.9039 0.3696; 0.1449 0.8708 0.1243; 0.1744 0.6490 0.8303; 0.0656 0.6578 0.5800; 0.1694 0.6459 0.3413; 0.0695 0.6507 0.0794; 0.1161 0.3884 0.8704; 0.1426 0.3953 0.6198; 0.1136 0.3609 0.3695; 0.1274 0.3848 0.1169; 0.1676 0.1408 0.8625; 0.1012 0.1455 0.5822; 0.1197 0.1307 0.1633"}}, "notes_on_the_results": {"doubts": ["In every method the polar cell lies 41 to 42% of the way from the pure phase to the tetragonal phase, so its piezoelectric constants can be far from an undistorted one's."]}, "run_times": ["one phase's search with PET-MAD, and its r²SCAN+rVV10 relaxations in our DFT code, 6 runs (94 atoms): 1,362 to 3,927 s each on 8 vCPUs (AMD EPYC, Intel Xeon).", "r²SCAN+rVV10 relaxations and responses to fields and strains, for 3 phases, in our DFT code (94 atoms): 4,553 s on 16 vCPUs (AMD EPYC 9755).", "the phases relaxed again in r²SCAN, in our DFT code, with steps from PET-MAD (94 atoms): 233 s on 8 vCPUs (AMD EPYC).", "r²SCAN relaxations and responses to fields and strains, for 3 phases, in our DFT code (94 atoms): 1,248 s on 16 vCPUs (AMD EPYC).", "the phases relaxed again in PBEsol, in our DFT code, with steps from PET-MAD (94 atoms): 344 s on 8 vCPUs (Intel Xeon).", "PBEsol relaxations and responses to fields and strains, for 3 phases, in our DFT code (94 atoms): 2,162 s on 16 vCPUs (Intel Xeon).", "the phases relaxed again in LDA, in our DFT code, with steps from PET-MAD (94 atoms): 259 s on 8 vCPUs (Intel Xeon).", "LDA relaxations and responses to fields and strains, for 2 phases, in our DFT code (94 atoms): 695 s on 16 vCPUs (AMD EPYC).", "HSE06 relaxations and responses to fields and strains, for 3 phases, in our DFT code (94 atoms): 385 s on one H100."]}